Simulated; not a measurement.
{"conductor": "Ru (hcp)", "space_group": "P6_3/mmc (194)", "shape": "a free-standing (0001) film", "atoms_in_the_bare_cut's_repeat": "Ru4", "nominal_thickness_nm_at_r²SCAN's_lattice": 0.85, "series": ["The (0001) films of Ru (hcp)"], "about": "The ballistic conductance counts the channels that are open along the current, with the atoms at rest. It's the most that this perfect periodic structure could pass, with ideal contacts, and isn't a resistivity: a real line conducts far less once it's longer than a mean free path, and roughness can scatter its surface's states most.", "method": "Plane-wave PAW DFT in VASP, in r²SCAN, PBEsol, RPBE and PBEsol+SOC, at 450 eV, with the datasets Ru_pv, about 15 Å of vacuum and no dipole correction. The structure is r²SCAN's, and in PBEsol and RPBE it's scaled evenly to that method's own bulk volume, without being relaxed again. PBEsol+SOC adds spin–orbit coupling to PBEsol's converged potential, without further self-consistency. The self-consistent run, which gives the work function, has a Gaussian smearing of 0.06 eV, and k-points that span 60 Å or more. In its fixed potential we took the bands and their slopes at 1278 k-points in r²SCAN, on a mesh that is 3 times as fine near the Fermi level. Our own script then continued each level linearly across its cell of that mesh, found the chemical potential at 300 K, and averaged the number of open channels over the electrons' energies. The bulk's values are calculated likewise, along the same direction. The nominal thickness is that of a layer that holds the conductor's atoms at the bulk's mean volume for an atom. The excess energy is at 0 K, over as much of the bulk crystal as its atoms make. 1 fΩ m² is 10⁻¹⁵ Ω m², and one quantum is 77.5 µS.", "structure_found_by": "It's a flat cut through the crystal. It keeps r²SCAN's bulk lattice along its plane, in the shortest repeat. PBEsol relaxed all its atoms, both as cut and from a shaken start with no symmetry. The shaken one ended no lower, to within 4 meV, so r²SCAN then relaxed the other. Longer repeats and other packings weren't searched, so it needn't be the lowest form, and a real film might reconstruct or break up. r²SCAN's relaxation has 0.1 eV of smearing, and k-points that span 40 Å or more. With those it also tried a start with parallel moments and one with mixed signs. No moment of 0.1 μB stayed that lowers the cell by 3 meV, so the final runs start with no spin.", "tests": "Our sums gave free electrons' exact conductance within 1% in one, two and three dimensions, but they can miscount at a node or a small gap, usually upwards, unless the mesh there is very fine. Several metals' bulk conductances are within about 1% of those that a second code, our DFT code, gave by another method, and CoSi's and CuAl2's within 3%. A finer mesh moved most tested bulks' by at most about 1%. In seven films, of Cu, Ru, Mo, NiAl, MoP, CoSi and NbAs, a cutoff of 600 eV, 5 Å more vacuum, denser k-points or a finer mesh for the bands moved r²SCAN's conductance by at most 1.1%, its excess energy by 0.4% and its work function by 0.03 eV (0.7%). ", "lab_check": "The conductance hasn't been checked against measurements. The work functions missed our check, on 24 clean faces of ten elements, in films of 1.5 nm or more, against Derry, Kern and Worth's recommended values (as arXiv:1902.07811 quotes them). On average r²SCAN's were 0.28 eV (5.9%) off, PBEsol's 0.20 eV (4.2%) and RPBE's 0.41 eV (8.7%), mostly too low, where our mark was 5%. Their changes between faces were 38 to 43% off, against a mark of 35%, though about 89% had the right sign.", "results": {"r²SCAN": {"ballistic_conductance_along": {"[11-20]": {"in_quanta_of_2e2_over_h_per_nm_of_width": 20.2, "per_area_of_the_cross_section_per_fOhm_m2": 1.83, "the_bulk's_per_fOhm_m2": 1.46, "over_the_bulk's": 1.26, "quanta_with_the_chemical_potential_shifted_by_eV": {"-0.2": 19.8, "-0.1": 19.3, "+0.1": 19.3, "+0.2": 17.6}, "conductivity_over_the_bulk's_if_all_states_had_one_lifetime": 0.936}, "[1-100]": {"in_quanta_of_2e2_over_h_per_nm_of_width": 20.0, "per_area_of_the_cross_section_per_fOhm_m2": 1.82, "the_bulk's_per_fOhm_m2": 1.41, "over_the_bulk's": 1.29, "quanta_with_the_chemical_potential_shifted_by_eV": {"-0.2": 19.9, "-0.1": 19.2, "+0.1": 19.2, "+0.2": 17.3}, "conductivity_over_the_bulk's_if_all_states_had_one_lifetime": 0.936}}, "density_of_states_at_the_chemical_potential_per_eV_and_atom_of_the_conductor": 1.32, "the_bulk's_density_of_states": 0.771, "work_function_eV": 5.0, "excess_energy_eV_per_atom": 0.565, "excess_energy_per_nominal_surface_J_m2": 2.85}, "PBEsol": {"lengths_scaled_by": 0.9942, "ballistic_conductance_along": {"[11-20]": {"in_quanta_of_2e2_over_h_per_nm_of_width": 20.1, "per_area_of_the_cross_section_per_fOhm_m2": 1.83, "the_bulk's_per_fOhm_m2": 1.47, "over_the_bulk's": 1.25, "quanta_with_the_chemical_potential_shifted_by_eV": {"-0.2": 20.1, "-0.1": 19.5, "+0.1": 20.0, "+0.2": 18.1}, "conductivity_over_the_bulk's_if_all_states_had_one_lifetime": 0.947}, "[1-100]": {"in_quanta_of_2e2_over_h_per_nm_of_width": 20.0, "per_area_of_the_cross_section_per_fOhm_m2": 1.83, "the_bulk's_per_fOhm_m2": 1.42, "over_the_bulk's": 1.29, "quanta_with_the_chemical_potential_shifted_by_eV": {"-0.2": 20.2, "-0.1": 19.5, "+0.1": 19.9, "+0.2": 17.8}, "conductivity_over_the_bulk's_if_all_states_had_one_lifetime": 0.947}}, "density_of_states_at_the_chemical_potential_per_eV_and_atom_of_the_conductor": 1.28, "the_bulk's_density_of_states": 0.777, "work_function_eV": 5.15, "excess_energy_eV_per_atom": 0.598, "excess_energy_per_nominal_surface_J_m2": 3.05}, "RPBE": {"lengths_scaled_by": 1.0099, "ballistic_conductance_along": {"[11-20]": {"in_quanta_of_2e2_over_h_per_nm_of_width": 20.1, "per_area_of_the_cross_section_per_fOhm_m2": 1.8, "the_bulk's_per_fOhm_m2": 1.43, "over_the_bulk's": 1.26, "quanta_with_the_chemical_potential_shifted_by_eV": {"-0.2": 20.0, "-0.1": 19.3, "+0.1": 19.4, "+0.2": 17.6}, "conductivity_over_the_bulk's_if_all_states_had_one_lifetime": 0.939}, "[1-100]": {"in_quanta_of_2e2_over_h_per_nm_of_width": 20.0, "per_area_of_the_cross_section_per_fOhm_m2": 1.8, "the_bulk's_per_fOhm_m2": 1.38, "over_the_bulk's": 1.3, "quanta_with_the_chemical_potential_shifted_by_eV": {"-0.2": 20.1, "-0.1": 19.3, "+0.1": 19.3, "+0.2": 17.3}, "conductivity_over_the_bulk's_if_all_states_had_one_lifetime": 0.939}}, "density_of_states_at_the_chemical_potential_per_eV_and_atom_of_the_conductor": 1.43, "the_bulk's_density_of_states": 0.845, "work_function_eV": 4.8, "excess_energy_eV_per_atom": 0.49, "excess_energy_per_nominal_surface_J_m2": 2.42}, "PBEsol+SOC": {"lengths_scaled_by": 0.9942, "ballistic_conductance_along": {"[11-20]": {"in_quanta_of_2e2_over_h_per_nm_of_width": 19.7, "per_area_of_the_cross_section_per_fOhm_m2": 1.8, "the_bulk's_per_fOhm_m2": 1.46, "over_the_bulk's": 1.24, "quanta_with_the_chemical_potential_shifted_by_eV": {"-0.2": 20.0, "-0.1": 19.4, "+0.1": 19.8, "+0.2": 18.0}, "conductivity_over_the_bulk's_if_all_states_had_one_lifetime": 0.94}, "[1-100]": {"in_quanta_of_2e2_over_h_per_nm_of_width": 19.7, "per_area_of_the_cross_section_per_fOhm_m2": 1.8, "the_bulk's_per_fOhm_m2": 1.41, "over_the_bulk's": 1.28, "quanta_with_the_chemical_potential_shifted_by_eV": {"-0.2": 20.1, "-0.1": 19.4, "+0.1": 19.7, "+0.2": 17.7}, "conductivity_over_the_bulk's_if_all_states_had_one_lifetime": 0.94}}, "density_of_states_at_the_chemical_potential_per_eV_and_atom_of_the_conductor": 1.26, "the_bulk's_density_of_states": 0.78}}, "agreement_on_the_conductance_per_area": {"[11-20]": {"range_across_methods_as_percent_of_their_mean": 2, "it_is": "above the bulk's in every method"}, "[1-100]": {"range_across_methods_as_percent_of_their_mean": 2, "it_is": "above the bulk's in every method"}}, "inside_the_film": {"about": "In r²SCAN. The shares of the conductance along [11-20] weigh each state by its projections on the atoms' spheres, which favour d orbitals.", "layers": 4, "spacings_of_the_top_layers_in_the_bulk_and_here_A": [[2.132, 2.051], [2.132, 2.15], [2.132, 2.051]], "percent_of_the_conductance_by_layer_from_the_top": [["Ru", 30.0], ["Ru", 20.0], ["Ru", 20.0], ["Ru", 29.9]]}, "structure_in_r²SCAN": {"repeat_A": [[2.7086, 0.0, 0.0], [1.3543, 2.3458, 0.0]], "currents'_directions": {"[11-20]": [1.0, 0.0, 0.0], "[1-100]": [0.0, -1.0, 0.0]}, "atoms_A": [["Ru", 2.709, 1.564, 7.574], ["Ru", 1.354, 0.782, 9.625], ["Ru", 2.709, 1.564, 11.775], ["Ru", 1.354, 0.782, 13.826]]}, "run_times": ["r²SCAN relaxation of a bulk crystal, in VASP, 2 runs (2 atoms): 24 to 67 s each on 16 vCPUs (AMD EPYC).", "r²SCAN bands of a bulk crystal, in VASP (2 atoms): 178 s on 16 vCPUs (AMD EPYC).", "PBEsol relaxation of a bulk crystal, in VASP, 2 runs (2 atoms): 9 to 29 s each on 16 vCPUs (AMD EPYC).", "PBEsol bands of a bulk crystal, in VASP (2 atoms): 74 s on 16 vCPUs (AMD EPYC).", "RPBE relaxation of a bulk crystal, in VASP, 2 runs (2 atoms): 18 to 44 s each on 16 vCPUs (AMD EPYC, Intel Xeon).", "RPBE bands of a bulk crystal, in VASP (2 atoms): 67 s on 16 vCPUs (AMD EPYC).", "PBEsol bands with spin–orbit coupling of a bulk crystal, in VASP (2 atoms): 340 s on 16 vCPUs (AMD EPYC).", "PBEsol relaxation of a film, in VASP, 2 runs (4 atoms): 38 to 87 s each on 16 vCPUs (AMD EPYC).", "r²SCAN relaxation of a film, in VASP (4 atoms): 91 s on 16 vCPUs (AMD EPYC).", "r²SCAN single point of a film, in VASP, 2 runs (4 atoms): 132 to 181 s each on 16 vCPUs (AMD EPYC).", "r²SCAN bands of a film, in VASP (4 atoms): 1,317 s on 16 vCPUs (AMD EPYC).", "r²SCAN single point of a bulk crystal, in VASP (2 atoms): 41 s on 16 vCPUs (AMD EPYC).", "PBEsol bands of a film, in VASP (4 atoms): 592 s on 16 vCPUs (AMD EPYC).", "PBEsol single point of a bulk crystal, in VASP (2 atoms): 17 s on 16 vCPUs (AMD EPYC).", "RPBE bands of a film, in VASP (4 atoms): 461 s on 16 vCPUs (AMD EPYC).", "RPBE single point of a bulk crystal, in VASP (2 atoms): 25 s on 16 vCPUs (Intel Xeon).", "PBEsol bands with spin–orbit coupling of a film, in VASP (4 atoms): 1,974 s on 16 vCPUs (Intel Xeon)."]}